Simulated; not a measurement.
{"formula": "K2NiP2", "space_group": "Cmcm", "property": "lattice thermal conductivity", "of": {"temperature_K": 600}, "method": {"name": "the phonons' Boltzmann equation with three-phonon, four-phonon and isotope scattering, and wave-like tunnelling between branches, on forces from r²SCAN", "program": "The DFT code, phono3py 4.13 and FourPhonon 1.3, with our own scripts for the force constants", "known_error": "In our tests near 300 K, some in PBEsol, crystals that were too anharmonic for this method or had imaginary modes came out at 0.3 to 4 times the measured value."}, "notes": ["An element's sites are numbered in the order in which the structure lists them.", "Wavevectors q are in the reciprocal axes of the conventional cell. After ≡ comes the shortest equivalent one."], "caution": "Some of these results are doubtful; see the notes after them.", "values": {"conductivity_W_per_m_K": null}, "structure": {"cell": {"a": 6.407, "b": 13.724, "c": 5.55}, "sites": [["K", "4c", 0, 0.2125, 0.25], ["K", "4c", 0, 0.5843, 0.25], ["Ni", "4a", 0, 0, 0], ["P", "8g", 0.1698, 0.8998, 0.25]], "relaxed_in": "r²SCAN", "starting_structure": "a measured one from the Crystallography Open Database"}, "ground_state": {"method": "r²SCAN", "program": "dft", "energy_above_hull_meV_per_atom": 0, "magnetic_order": "none"}, "notes_on_the_results": {"notes": ["The conductivity isn't settled, since in displacements as large as thermal motion's at 600 K the cubic forces are 31.9% of the harmonic ones, and we trust force constants of the lattice at rest only up to 30%. Its phonons' widths are on average 7.1% of their frequencies. The fitted force constants give no imaginary phonon.", "The solution itself came to 0.83 W/(m K), as a mean over directions. That and the figures below may be far off, and count as no values. In our tests, crystals that were too anharmonic mostly came out at 0.4 to 0.9 times their measured conductivities, but CuI at 4 times. The force constants were fitted to the forces in 128 randomly displaced supercells, with Born charges found by perturbation theory with r²SCAN.", "By direction, the solution came to 0.76 W/(m K) along a, 0.62 along b and 1.11 along c.", "The heat capacity is 1.66 MJ/(m³ K). In displacements as large as classical thermal motion's, the cubic forces are 32% of the harmonic ones. The strongest bonds set that figure, which says little of a loosely held atom. Over all the modes, most of which carry little heat, the phonons' widths are on average 7.1% of their frequencies, and would be 4.3% without four-phonon scattering. Four-phonon collisions make 21% of the scattering of those that carry the heat.", "Half of the heat is carried by phonons below 48 cm⁻¹, and nine tenths below 109, in a spectrum that reaches 503 and whose widest gap runs from 358 to 475. Half is carried by free paths of over 5.8 nm, in modes that hold 1.3% of the heat capacity. Half is carried by phonons that are faster than 2.3 km/s, and half by those that live longer than 2.4 ps. These medians follow whichever modes still carry the heat, so more scattering can raise them.", "By frequency, in steps of 20 cm⁻¹ from zero, the shares of the heat are 13, 28, 27, 14, 7, 6 and 3%, with 4% above 140. By branch, counted from the lowest at each wavevector, the first 6 carry 23, 30, 25, 2, 2 and 1%, and the other 24 together 17%.", "These are the 8 modes with the largest shares of the heat on this mesh of 990 wavevectors, each with its number of equivalent wavevectors, its frequency, speed and lifetime, and their joint share: branch 2 at q = (0, 1/5, 0), ×2, 14 cm⁻¹, 2.9 km/s, 30 ps, 2.2%; branch 3 at q = (1/9, 0, 0), ×2, 25 cm⁻¹, 4.1 km/s, 11 ps, 2.0%; branch 3 at q = (0, 1/5, 1/11), ×4, 34 cm⁻¹, 4.5 km/s, 5.8 ps, 1.9%; branch 2 at q = (0, 0, 1/11), ×2, 17 cm⁻¹, 3.0 km/s, 20 ps, 1.9%; branch 3 at q = (0, 0, 1/11), ×2, 25 cm⁻¹, 4.6 km/s, 8.5 ps, 1.8%; branch 2 at q = (1/9, 1/5, 1/11), ×8, 27 cm⁻¹, 2.8 km/s, 7.2 ps, 1.7%; branch 3 at q = (1/9, 1/5, 1/11), ×8, 39 cm⁻¹, 3.9 km/s, 3.3 ps, 1.5%; branch 3 at q = (0, 1/5, 0), ×2, 18 cm⁻¹, 3.5 km/s, 14 ps, 1.5%. The modes nearest Γ also stand for the longer waves that the mesh misses, so their shares, and those of the lowest frequencies, depend on the mesh. The four-phonon rates are sampled at random, so the lifetime and share of a mode that is scattered mostly that way can be far off.", "It would be 26% higher without four-phonon scattering, the same with one isotope of each element, and the same by relaxation times. Tunnelling between modes gives 22% of it, or 0.18 W/(m K), which is left out of the shares of the heat above. Our own correction for the longest sound waves, which phono3py's mesh samples poorly, gives 8% of the conductivity. In grains of 100 nm, whose walls scatter every phonon, it is 0.76 W/(m K), or 92% as much. That includes 0.19 W/(m K) of tunnelling, which was calculated again with the walls' scattering added to the modes' widths. Of the heat in those grains, tunnelling aside, half is carried below 50 cm⁻¹ and nine tenths below 112, and the lowest three branches carry 75%. With tunnelling, the conductivity within such a grain is 0.70 W/(m K) along a, 0.55 along b and 1.02 along c. Tunnelling isn't calculated again for the mean values without four-phonon scattering and with one isotope of each element, but is held at 0.18 W/(m K).", "By the fitted force constants, the lowest optical mode at Γ is 82 cm⁻¹, moving the atoms mostly along a, with 64% of its kinetic energy on K (49% on K2 and 16% on K1) and 36% on P; and the lowest mode of the waves that double the cell, at the zone-boundary point q = (1, 0, 0) ≡ (0, 1, 0), is 48 cm⁻¹, moving the atoms mostly along a, with 36% of its kinetic energy on P, 35% on Ni and 29% on K (28% on K2). A mode can be low because its atoms are heavy, so these shares needn't show which atom is held most loosely.", "At 600 K its phonons are strongly damped. Heat then also shifts their frequencies, which is left out, and can change the value by a third or more.", "A separate calculation of its harmonic spectrum, by frozen waves, found no imaginary mode at its own wavevectors.", "The remaining notes are on the crystal's structure and ground state.", "At its size, the gap in r²SCAN is typically 20 to 40% too narrow, by our tests, and can be under half the real one."]}, "run_times": {"this_property": ["Drawing of randomly displaced supercells: 1 s on 4 vCPUs (AMD EPYC).", "r²SCAN single point, 92 runs: from 8 s (40 atoms, 2×2×2 k-mesh) to 30 s (50 atoms, 12 k-points) on 16 vCPUs (AMD EPYC), summing to 21 min.", "r²SCAN single point, 40 runs: from 18 s (30 atoms, 2×2×2 k-mesh) to 45 s (30 atoms, 12 k-points) on 4 vCPUs (AMD EPYC), summing to 20 min.", "r²SCAN DFPT permittivity and Born charges with their ground state (10 atoms, 160 k-points, further k-points of its own for the field's response): 60 s on 16 vCPUs (AMD EPYC).", "phono3py and FourPhonon, phonon Boltzmann transport with three-phonon scattering and randomly sampled four-phonon processes, after a fit of force constants to given forces (10 atoms, 990 three-phonon q-points): 4.6 min on 16 vCPUs (AMD EPYC).", "Together these used 8.5 vCPU-hours."]}}